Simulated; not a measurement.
{"formula": "C6H12FeN8O8", "space_group": "P-1", "property": "relaxed structure and formation energy", "method": {"name": "r²SCAN+rVV10", "program": "dft", "known_error": "On molecular and organic crystals with hydrogen in our tests, none with a Hubbard U, it put 14 formation energies 0.1 eV per atom below their measured enthalpies, and made volumes 5% too small, on average. Its competing phases and elements may have used one too. Put on one zero, their energies agreed within 0.13 meV per atom in nine of ten, but about one magnetic run in fifty ended in another state."}, "notes": ["The hull is built from a list of measured and predicted phases of these elements, in the same method. Most of those were relaxed by a learned potential and then loosely by DFT, which in a few left the potential's cell as it was.", "In our tests the cohesive energies of 22 transition metals missed by 0.4 eV per atom on average, and a compound carries its elements' errors in proportion.", "The formation energy leaves out zero-point energy, which matters with so much hydrogen.", "An organic compound can lie far above the hull and still keep, since its bonds change only over high barriers.", "The groups are judged by their atoms' distances, and leave out bonds to metals.", "A label such as C1 counts that element's sites, in the structure's order.", "The formation energy is relative to ferromagnetic bcc Fe, graphite, O₂ molecules, N₂ molecules and H₂ molecules.", "Our list of phases has no other structure of this formula, so none was compared.", "The gap in r²SCAN+rVV10 is typically 20 to 30% too narrow, by our tests."], "caution": "Some of these results are doubtful; see the notes after them.", "structure": {"cell": {"a": 6.52, "b": 6.706, "c": 8.409, "alpha": 109.97, "beta": 89.68, "gamma": 107.39}, "sites": [["Fe", "1a", 0, 0, 0], ["C", "2i", 0.1384, 0.6901, 0.1041], ["C", "2i", 0.1464, 0.4863, 0.1027], ["C", "2i", 0.1182, 0.2045, 0.3826], ["O", "2i", 0.3194, 0.6101, 0.5243], ["O", "2i", 0.3126, 0.0683, 0.9848], ["O", "2i", 0.3615, 0.5623, 0.7654], ["O", "2i", 0.4199, 0.068, 0.6873], ["N", "2i", 0.0072, 0.2929, -0.0015], ["N", "2i", 0.0575, 0.1221, 0.2381], ["N", "2i", 0.1782, 0.2709, 0.5456], ["N", "2i", 0.2906, 0.4911, 0.6139], ["H", "2i", 0.2532, 0.8417, 0.189], ["H", "2i", 0.266, 0.4804, 0.188], ["H", "2i", 0.3584, 0.0798, 0.8732], ["H", "2i", 0.3258, 0.1246, 0.6366], ["H", "2i", 0.3837, 0.9087, 0.6206], ["H", "2i", 0.4157, 0.1856, 0.0767]], "relaxed_in": "r²SCAN+rVV10", "before_relaxation": {"source": "a measured one from the Crystallography Open Database", "space_group": "P-1", "cell": {"a": 6.765, "b": 7.182, "c": 8.622, "alpha": 109.4, "beta": 90.41, "gamma": 108}, "sites": [["Fe", "1a", 0, 0, 0], ["C", "2i", 0.1261, 0.6786, 0.1098], ["C", "2i", 0.1301, 0.4874, 0.1098], ["C", "2i", 0.1389, 0.2067, 0.4015], ["O", "2i", 0.307, 0.5904, 0.5392], ["O", "2i", 0.3205, 0.0852, 0.989], ["O", "2i", 0.3771, 0.5529, 0.7722], ["O", "2i", 0.4307, 0.0408, 0.6876], ["N", "2i", 0.004, 0.3073, 0.0004], ["N", "2i", 0.0689, 0.1287, 0.2641], ["N", "2i", 0.2117, 0.2701, 0.5602], ["N", "2i", 0.3015, 0.4808, 0.6254], ["H", "2i", 0.2179, 0.8031, 0.1899], ["H", "2i", 0.225, 0.4839, 0.1897], ["H", "2i", 0.366, 0.076, 0.897], ["H", "2i", 0.368, 0.093, 0.649], ["H", "2i", 0.385, 0.913, 0.636], ["H", "2i", 0.405, 0.169, 0.058]]}}, "values": {"formation_energy_eV_per_atom": -0.361, "energy_above_hull_meV_per_atom": 387, "cohesive_energy_eV_per_atom": 4.37, "band_gap_eV": 1.51, "gap_is_direct": true, "least_direct_gap_eV": 1.51, "density_g_per_cm3": 1.93, "volume_Å3_per_atom": 9.37, "magnetic_order": "none", "list_of_orders": [{"order": "spins opposed in all of the Fe–Fe pairs at 6.52 Å, all at 6.71 Å and all at 8.41 Å (3.4 μB on Fe)", "energy_meV_per_magnetic_atom": -5.8}, {"order": "spins opposed in none of the Fe–Fe pairs at 6.52 Å, all at 6.71 Å and none at 8.41 Å (3.4 μB on Fe)", "energy_meV_per_magnetic_atom": -4.7}, {"order": "spins opposed in all of the Fe–Fe pairs at 6.52 Å, none at 6.71 Å and none at 8.41 Å (3.4 μB on Fe)", "energy_meV_per_magnetic_atom": -1.3}, {"order": "spins opposed in none of the Fe–Fe pairs at 6.52 Å, none at 6.71 Å and all at 8.41 Å (3.4 μB on Fe)", "energy_meV_per_magnetic_atom": -0.4}, {"order": "parallel spins (3.4 μB on Fe)", "energy_meV_per_magnetic_atom": 0}], "covalent_groups_of_non_metals_per_formula_unit": {"C4H4N2": 1, "CN3O2": 2, "H2O": 4}, "dimensions_of_bonding": 1, "is_polar": false, "nearest_neighbours_Å": {"O–H": 0.97, "C–H": 1.08, "C–N": 1.16, "O–N": 1.23, "Fe–N": 1.88}, "neighbours": {"Fe": "4 N (2 at 1.88 and 2 at 1.96 Å) and 2 O at 1.96 Å [FeN₄O₂ octahedron]", "C1 and C2": "1 H at 1.08 Å, 1 N at 1.34 Å and 1 C at 1.38 Å (N–C–C 122°)", "C3": "2 N at 1.16 and 1.31 Å (173° apart)", "O1 and O3": "1 N at 1.23 to 1.25 Å", "O2": "2 H at 0.97 and 1.00 Å (109° apart) and 1 Fe at 1.96 Å", "O4": "2 H at 0.98 Å (107° apart)", "N1": "2 C at 1.34 Å (116° apart) and 1 Fe at 1.96 Å", "N2": "1 C at 1.16 Å and 1 Fe at 1.88 Å (C–N–Fe 172°)", "N3": "1 C at 1.31 Å and 1 N at 1.35 Å (C–N–N 113°)", "N4": "2 O at 1.23 and 1.25 Å and 1 N at 1.35 Å", "H1 and H2": "1 C at 1.08 Å", "H3": "1 O at 1.00 Å, facing 1 O at 1.59 Å (O–H···O 174°)", "H4": "1 O at 0.98 Å, facing 1 N at 1.89 Å (O–H···N 172°)", "H5 and H6": "1 O at 0.97 to 0.98 Å, facing 1 O at 1.80 to 1.94 Å (O–H···O 171 to 172°)"}, "lowest_mixture_of_other_formulas": [{"formula": "NH4HCO3", "space_group": "Pccn", "share_of_atoms": 0.536, "formation_energy_eV_per_atom": -0.965, "structure_is_from": "the Materials Project"}, {"formula": "N2", "space_group": "P4_2/mnm", "share_of_atoms": 0.15, "formation_energy_eV_per_atom": -0.047, "structure_is_from": "the Materials Project"}, {"formula": "NH4CH2O2N", "space_group": "Ibam", "share_of_atoms": 0.138, "formation_energy_eV_per_atom": -0.731, "structure_is_from": "the Materials Project"}, {"formula": "C", "share_of_atoms": 0.105}, {"formula": "Fe2O3", "space_group": "R-3c", "share_of_atoms": 0.071, "formation_energy_eV_per_atom": -1.735, "structure_is_from": "the Materials Project"}], "energy_above_that_mixture_meV_per_atom": 387}, "measured": ["The calculation began from the structure of COD 7201190 (Kutasi et al., CrystEngComm, 2009, doi:10.1039/b905970a).", "Measured: volume 10.66 Å³/atom (123 K, diffraction)."], "notes_on_the_results": {"notes": ["DFT reaches this structure both by itself and after a learned potential has taken the relaxation's first steps. No distortion of lower symmetry was looked for, except any that an order of spins or orbitals brings, so the crystal may be unstable against one.", "Its volume ends 12% smaller and its cell's b ends 7% shorter than in the measured structure from which it began. The calculation leaves out thermal and zero-point expansion.", "An atom of Fe has a shortest bond of 1.88 Å, against 2.08 in the starting structure. So it may have ended in a lower spin state than the real crystal's, and then the structure, moments and gap aren't the real one's.", "The strongest bonds, judged by their lengths, form chains and separate H₂O groups, and the shortest contact between those is O–H at 1.59 Å. Between atoms other than H it is O–O at 2.59 Å.", "This is the lowest state found from 18 collinear starts. The list's distances and energies, per Fe, are from rougher runs with fewer k-points, on one structure close to the final one. With the two compared states relaxed and with the full k-points, this state lies 244 meV per Fe below parallel spins.", "The band gap is direct, at the zone-boundary point k = (0.5, 0, −0.5). The valence bands are as high at the zone-boundary point k = (0.5, 0, 0), to within 0.01 eV. The conduction bands are as low at the zone-boundary point k = (0, 0, 0.5), to within 0.01 eV. Here k is in the reciprocal axes of the conventional cell."]}, "run_times": {"relaxation_and_ground_state": ["The learned potential PET-OMat, first guess at the structure, which DFT may not use (35 atoms): 25 s on 4 vCPUs (AMD EPYC).", "r²SCAN+rVV10 single point, 28 runs: from 8 s (35 atoms, 60 k-points, light settings) to 41 s (35 atoms, 144 k-points, spin-polarised) on 16 vCPUs (AMD EPYC), summing to 10 min.", "r²SCAN+rVV10 relaxation, 20 runs: from 13 s (35 atoms, 60 k-points, 3 steps) to 4.0 min (70 atoms, 32 k-points, spin-polarised, 17 steps) on 16 vCPUs (AMD EPYC), summing to 22 min.", "r²SCAN+rVV10 single point with band energies, 2 runs (35 atoms, 36 k-points): 9 s (bands at 45 k-points) and 17 s (bands at 125 k-points) on 16 vCPUs (AMD EPYC).", "Together these used 8.6 vCPU-hours."]}}